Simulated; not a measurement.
{"formula": "Cu2HgSiTe2S2", "space_group": "C2", "property": "point defect", "of": {"defect": "Mg on Cu's site"}, "method": {"name": "HSE06 supercell at one k-point, with the atoms held where r²SCAN left them after a search in PBEsol, and corrected for its size", "program": "VASP 6.6.1, with our DFT code for the band gap and the permittivities, and pydefect 0.10.1 for the correction"}, "notes": ["Only the nearest neighbours are listed, so longer bonds may be left out.", "A shallow level's depth isn't the hybrid's own, since the model takes its mass and permittivity from the study in r²SCAN.", "The remaining notes are on the crystal's structure and ground state.", "r²SCAN puts Cu's and Ag's filled d levels too high, so such a compound's gap is typically 0.6 to 1.1 eV too narrow, and can close."], "caution": "Some of these results are doubtful; see the notes after them.", "values": {"host_band_gap_eV": 1.01, "stable_charges": [1, 0], "transition_levels": [{"charges": "+1/0", "above_valence_band_eV": 1.01, "below_conduction_band_eV": 0.0, "kind": "shallow donor"}]}, "structure": {"cell": {"a": 12.314, "b": 5.816, "c": 5.8, "beta": 116.01}, "sites": [["Cu", "4c", 0.2499, 0, 0.3033], ["Hg", "2a", 0, 0.5007, 0], ["Si", "2b", 0, 0.0482, 0.5], ["Te", "4c", 0.1412, 0.7927, 0.861], ["S", "4c", 0.1261, 0.2376, 0.4032]], "relaxed_in": "r²SCAN", "starting_structure": "a calculated one from the Open Quantum Materials Database"}, "ground_state": {"method": "r²SCAN", "program": "our DFT code", "energy_above_hull_meV_per_atom": 76, "magnetic_order": "none"}, "notes_on_the_results": {"notes": ["Charges from +1 to −1 were calculated, in a supercell of 48 atoms whose images lie 10.8 Å apart. There, at one mean-value k-point, away from Γ, VASP relaxed eleven defect structures with PBEsol, and then, with r²SCAN, the best at each charge that the defect held. A relaxation stops, often at its first step in the second functional, once it is predicted to gain under 4 meV more in the first or 8 meV in the second, and that gain is counted. One that runs out of steps may have up to 50 meV left. The size correction (after Kumagai and Oba) uses a static permittivity of 12.1 to 15.4 by axis, from our DFT code's perturbation theory with r²SCAN. That functional gives this crystal a direct gap of only 0.39 eV, so the permittivity is a rough one, from a coarse k-mesh that avoids the points of high symmetry.", "VASP then ran HSE06 on two of the defect's structures and on the perfect cell, with the atoms held. Those are the states that were stable in r²SCAN or might become so, and the hybrid hasn't tested any other charge. The valence-band top is the perfect cell's highest level, moved by r²SCAN's step from its k-point to the true top, and the gap of 1.0 eV is HSE06's by our DFT code. These values leave out spin–orbit coupling, which narrows the ground state's gap by 0.04 eV.", "As the Fermi level rises through the gap, the defect's charge goes from +1 to 0. (+1/0) is shallow: no deeper state of its electron was found, and a hydrogen-like model with a calculated band mass of 0.14 free-electron masses binds it by under 0.01 eV. No negative state was found to be stable in the gap.", "Counting from the valence-band top, the study from r²SCAN's energies, in the same gap, has (+1/0) shallow, under 0.01 eV from the conduction-band bottom by a hydrogen-like model.", "At a charge of +1, it has 2 S at 2.44 Å and 2 Te at 2.73 to 2.75 Å, where Cu had 2 S at 2.30 Å and 2 Te at 2.60 Å.", "In HSE06 some of the charge is in a band at a charge of 0, so that state is left out.", "At a charge of −1 the extra electrons spread widely from each of the search's usual starting structures that settled in PBEsol, whose conduction band lies too low. So four distorted starting structures were relaxed again at a k-point where that band lies 0.46 eV higher. The lowest structure that kept those electrons localised was relaxed in r²SCAN at the usual k-point, and kept them there too.", "These further numbers aren't settled. A state at a charge of 0 isn't counted, since some of the charge is in a band. If it is counted, then by HSE06's own states, at +1 and 0, (+1/0) lies 0.46 eV inside the conduction band. The energy of so spread an electron depends on the cell. At its one k-point, the perfect crystal's lowest empty level lies 0.71 eV above the conduction-band bottom, and the electron gains up to 0.12 eV by exchange with itself."], "on_the_method": {"known_error": "Twenty donors' levels were 0.13 eV from measured ones on average, but the eight deeper than 0.1 eV were 0.3 off and the worst 1.2."}}, "run_times": {"this_property": ["Our DFT code, r²SCAN single point (8 atoms, 48 k-points): 9 s on 4 vCPUs (AMD EPYC).", "Our DFT code, HSE06 single point with band energies (8 atoms, 75 k-points, bands at 2 k-points): 3.2 min on 16 vCPUs (Intel Xeon).", "Our DFT code, r²SCAN single point with band energies (8 atoms, 5×5×5 k-mesh, bands at 4 k-points): 17 s on 4 vCPUs (AMD EPYC).", "Our DFT code, r²SCAN DFPT permittivity and Born charges with their ground state (8 atoms, 50 k-points): 2.5 min on 16 vCPUs (AMD EPYC).", "Our DFT code, r²SCAN DFPT Γ-point phonons with their ground state (8 atoms, 50 k-points): 13 min on 16 vCPUs (Intel Xeon).", "pydefect, finite-size charge corrections, 12 runs: 2 to 3 s each on 4 vCPUs (AMD EPYC), summing to 29 s.", "Its runs, timed or not, include those on the perfect crystal, and the semilocal search for the defect's structures."]}}